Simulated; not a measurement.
{"property": "XPS core-level shifts at a defect", "host": "wurtzite BeO", "formula": "BeO", "space_group": "P6_3mc", "defect": "a vacancy of O next to an interstitial H", "symbol": "v_O–H_i(+1)", "charge": 1, "series": ["Core-level shifts of the host's atoms around an interstitial guest next to a vacancy of O in wurtzite BeO"], "method": "Every value is calculated by DFT, and not measured, in the plane-wave PAW program VASP 6.6.1. The cell has 224 sites, on a lattice from r²SCAN in our DFT code, with one mean-value k-point, a cutoff of 410 eV and the PAW files Be_GW, H and O. The start is the lowest state of this charge in an earlier search of many sites, shapes and spins, in r²SCAN and HSE06. Its relaxation is in the meta-GGA r²SCAN, as a closed shell. That state's bonds, charges and core levels are used to choose at most three atoms, within 5.5 Å of the defect. On that structure, r²SCAN, the screened hybrid HSE06 and the GGA PBEsol give each one's binding energy as the difference of two total energies (ΔSCF), without and with a whole core hole. Its electron leaves the cell, the valence electrons relax, and the atoms and the other core electrons are held. The hole has no spin, and there is no spin–orbit coupling. Such an energy holds a constant of the PAW file, so only its shift is given, from a reference in the same supercell. Our own code aligns each cell with the perfect one by its far atoms' core levels, and takes out the potential of a charged defect's images, as Kumagai and Oba's point charges (Phys. Rev. B 89, 195205) in the crystal's calculated static permittivity. Bader charges are from critic2, with the smooth valence density summed in the whole density's basins, so they can differ from all-electron ones. The warm-ups start from neutral atoms' density, which in a charged cell draws a harmless warning from VASP's mixer (BRMIX).", "definitions": "A positive shift is to a higher binding energy. It's that between two peaks of one sample, with one Fermi level, in the limit of few defects. A defect that moves the Fermi level also moves all the peaks together, which isn't counted. A charged defect's own potential is counted, with no screening by free carriers or by a nearby defect of the other sign. The initial-state part is from the Kohn–Sham core level in the ground state, and the screening part is the rest, which is negative where the electrons screen the hole better than at the reference. The final state is the one that an SCF with a closed shell reached, and there are no satellites, widths or intensities. Few atoms lie beside a dilute defect, so a shift doesn't show that its peak could be seen. A small v is a vacancy.", "lab_check": "This method missed its lab check, whose mark was a mean miss of 25%. On 36 shifts of a host's atom with one or two known bonds changed, r²SCAN's mean miss was 0.63 eV, or 56% of the measured shifts' mean size (59% in HSE06 and 52% in PBEsol). Of the 34 that were measured at 0.3 eV or more, it gave 33 the right sign and 1 almost no shift, but it gave the smaller shift of Si–H in silicon the wrong sign. All are lines of O, C, Si, Ge or As, so no metal's line was checked, and none was measured at a lone defect in a bulk crystal. They are of the same bond at a surface, at an interface or in a film, where its strain, screening and charge differ. Our shift was too large in 13 of the 14 where our defect was charged (mostly O–H), and too small in 15 of the 22 where it was neutral. On 6 shifts between two forms of a guest, mostly in heavily doped or implanted samples, r²SCAN's mean miss was 2.55 eV (89%), with every sign right. Most of that miss is from two shifts in SiO₂ between forms of opposite charge, which it made about 2.5 times too large.", "known_error": "In our tests in r²SCAN, a cell about twice as large moved 35 shifts at 16 charged defects by a mean 0.02 eV (1.5% of their mean size) and at most 0.08, and 12 shifts at 6 neutral ones by a mean 0.04 eV (6%) and at most 0.15, at a deep defect in silicon. A cutoff of 600 eV with harder PAW files for the light elements moved 20 shifts by a mean 0.01 eV (0.7%). Like atoms' core levels in the perfect cells differ by up to 0.04 eV, and mostly by under 0.01, so a shift of under 0.1 eV means little. Searching 61 defects again, with three times the random moves, found a lower state at 7 of their 183 stable charges (4%).", "notes": ["The H fills the vacancy, so this is simply H on that site.", "H has no core level.", "For Be 1s, r²SCAN's initial-state shifts are rough, and so are its screening parts. The whole shifts aren't affected."], "lines": [{"line": "Be 1s", "atom": "Be5", "which": "the Be whose bonds the defect changes most, or one of several such, which is on or near a site of its own, 1.9 Å from the nearest part of the defect", "neighbours_in_r²SCAN": "3 O at 1.58 Å", "Bader_charge_in_r²SCAN_e": 1.71, "against": "the line of Be in the perfect crystal", "shift_eV": {"r²SCAN": 1.1, "HSE06": 1.13, "PBEsol": 1.07}, "agreement_between_methods": "The three methods agree on the sign. They span 0.06 eV, or 5% of their mean size.", "alignment_and_images_included_in_r²SCAN_eV": 0.46, "reference_sites_in_r²SCAN": [{"neighbours": "4 O at 1.64 to 1.65 Å", "Bader_charge_e": 1.72}]}, {"line": "O 1s", "atom": "O11", "which": "of the O at and around the defect, the one with the largest initial-state shift, which is on or near a site of its own, 2.7 Å from the nearest part of the defect", "neighbours_in_r²SCAN": "4 Be at 1.58 to 1.68 Å", "Bader_charge_in_r²SCAN_e": -1.73, "against": "the line of O in the perfect crystal", "shift_eV": {"r²SCAN": 0.8, "HSE06": 0.81, "PBEsol": 0.78}, "agreement_between_methods": "The three methods agree on the sign. They span 0.03 eV, or 4% of their mean size.", "parts_in_r²SCAN_eV": {"initial_state": 0.83}, "alignment_and_images_included_in_r²SCAN_eV": 0.45, "reference_sites_in_r²SCAN": [{"neighbours": "4 Be at 1.64 to 1.65 Å", "Bader_charge_e": -1.72}]}], "structure_in_r²SCAN": {"shape": "One H lies on a 4-fold site of O, with 4 Be at 1.78 to 1.92 Å.", "largest_force_eV_per_Å": 0.02, "triplet_above_the_closed_shell_at_this_structure_and_k_point_eV": 7.95, "nearest_and_most_shifted_atoms": {"columns": "atom, x, y and z (Å from the defect's middle), Bader charge (e), and initial-state shift (eV; Be 1s and O 1s) from its own site in the perfect crystal, or for one of the defect's own atoms from its reference", "rows": ["H1 0.000 0.000 0.017 -0.82 –", "Be2 0.000 -1.689 0.567 +1.71 +1.05", "Be3 1.464 0.846 0.567 +1.71 +1.05", "Be4 -1.464 0.846 0.567 +1.71 +1.05", "O6 0.000 -1.551 2.156 -1.73 +0.78", "O7 1.343 0.776 2.157 -1.73 +0.78", "O8 -1.343 0.776 2.157 -1.73 +0.78", "O9 -1.341 0.775 -2.200 -1.73 +0.83", "O10 1.341 0.775 -2.200 -1.73 +0.83", "O11 0.000 -1.549 -2.200 -1.73 +0.83", "O12 1.338 -2.319 -0.017 -1.72 +0.78", "O13 -2.678 0.001 -0.017 -1.72 +0.78", "O14 -1.338 -2.319 -0.017 -1.72 +0.78", "O15 2.678 0.002 -0.017 -1.72 +0.78", "O16 1.340 2.319 -0.017 -1.72 +0.78"]}, "primitive_cell_Å": ["2.6907 0.0000 0.0000", "-1.3454 2.3303 0.0000", "0.0000 0.0000 4.3706"], "supercell_matrix": [[-3, -5, 1], [-5, -3, -1], [4, 1, -2]], "nearest_image_Å": 12.5}, "run_times": ["r²SCAN relaxation in VASP, with core levels and a triplet's single point (224 atoms): 458 s on 16 vCPUs (Intel Xeon).", "r²SCAN relaxation of the perfect cell in VASP, with core levels (224 atoms): 248 s on 16 vCPUs (AMD EPYC).", "r²SCAN single point in VASP, and its Bader charges in critic2, 2 runs (224 atoms): 278 to 473 s each on 16 vCPUs (AMD EPYC, Intel Xeon).", "r²SCAN single points without a core hole and with each, in VASP, from a semilocal warm-up, 3 runs (224 atoms): 400 to 961 s each on 16 vCPUs (AMD EPYC).", "HSE06 single point without a core hole, in VASP, from a semilocal warm-up, 2 runs (224 atoms): 876 to 1,083 s each on 16 vCPUs (AMD EPYC, Intel Xeon).", "HSE06 single point with a core hole, in VASP, from a semilocal warm-up, 4 runs (224 atoms): 675 to 1,246 s each on 16 vCPUs (AMD EPYC, Intel Xeon).", "PBEsol single points without a core hole and with each, in VASP, from a semilocal warm-up, 3 runs (224 atoms): 211 to 394 s each on 16 vCPUs (AMD EPYC).", "PBEsol single point without a core hole, in VASP, from a semilocal warm-up (224 atoms): 63 s on 16 vCPUs (AMD EPYC)."]}